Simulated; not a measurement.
{"film": "W", "face": "W(110)", "precursor": "W((CH3)3CN)2(N(CH3)2)2", "co_reactants": ["Zn(C2H5)2"], "about": "A calculated cycle of thermal atomic layer deposition (ALD), in growth on one face of the film itself, so it says nothing of nucleation on another material. Its values are calculated, and use a measurement only where they say so. The precursor and the process may never have been tried, and volatility wasn't calculated. * marks an adsorbed species, (g) a gas and (s) a solid. Formulas show which atoms are joined, and no multiple bonds.", "caveat": "In rev-vdW-DF2's tests of this slab with Cl, CO and an adatom, a finer k-mesh than the energies' moved an energy of adsorption by up to 0.04 eV (2.1%), a wider cell (where the site was the same) by 0.010 eV (0.5%), and more held layers by 0.02 eV (0.8%), where the percentages are of those energies' mean size.", "series": ["Thermal ALD on W(110) with Zn(C2H5)2, in which the metal's precursor changes", "Thermal ALD on W(110) from W((CH3)3CN)2(N(CH3)2)2, in which the co-reactant changes", "Thermal ALD from W((CH3)3CN)2(N(CH3)2)2 and Zn(C2H5)2, in which the film or its face changes"], "conditions": "W((CH3)3CN)2(N(CH3)2)2 at 10 Pa for 2 s, then Zn(C2H5)2 at 100 Pa for 10 s, each followed by 5 s in vacuum.", "method": {"slab": "The slab was cut from the crystal at rev-vdW-DF2's lattice (a = 3.172 Å), and is 6.7 Å thick, with its lowest 50% of atoms held.", "dft": "Plane-wave PAW DFT in our DFT code. Each adsorbed fragment and each step was calculated alone on a slab about 11 to 14 Å wide. Learned potentials proposed poses and paths, and rev-vdW-DF2 gave the structures and the adsorbates' harmonic vibrations. r²SCAN+rVV10, optB88-vdW and RPBE are single points on those. optB88-vdW is close kin to rev-vdW-DF2, so their agreement shows little. RPBE has no dispersion, and can leave a molecule unbound on those structures, which acts as a false barrier to its landing, so its kinetics means little for bulky precursors.", "network": "The steps were listed by rule: the loss of each ligand, the scissions of small fragments, chosen transfers of H and of ligands, and the ways to volatile products. A step outside that list may be faster. A metal complex or silane that any of our cycles doses is taken only in the pose in which it lands, even where a step makes it on the face. Some have a form that is lower by 0.2 to about 2 eV, so such a step can be far too slow. A larger ligand breaks down only by the one or two routes that a rough search with the learned potential PET-MAD found easiest, and takes H in one order. That choice matters: for one Ru precursor, adding other cycles' carbon fragments cut the growth 7 to 600 times, and the precursor's own deposition thousands of times. The co-reactant by itself runs on all this cycle's steps, which depend on the precursor's ligands, so its own deposit, and whether growth counts as self-limited, can differ greatly between cycles on one face.", "rates": "Harmonic transition-state theory, on the adsorbates' own modes less a saddle's lowest, with those under 50 cm⁻¹ raised to that, and ideal gases with their full entropy. There's no tunnelling, and equivalent paths count once. Diffusion and a molecule's landing in its adsorbed state are assumed to have no barrier. An atom joins or leaves a solid, with no barrier, as a bare adatom. On a flat face a lone one usually lies well above the solid, so the last ligand may leave more easily at a real step or island. A metal atom can also do so with one of the face's O, as at a kink, and in a further run with one halogen. Either can give etching, which may or may not be real. Where DFT's layers of a compound film's own elements, or of Al or Zn, gather into islands, atoms also pass straight between those and the solids, which can speed etching as well as growth, though a step's values are a lone adatom's. Other atoms first have to leave theirs.", "simulation": "Our own mean-field rate equations, with 15 sites a nm² and nothing fitted to measurements, ran from the clean face for up to 100 cycles. Residues can go on building up for thousands, so even a growth that isn't marked as still changing may later fall, or stop. By-products never return, one with a metal, Si or B but no C or H leaves no faster than its vapour pressure in that functional allows (where it isn't also a reactant, and the calculated solids and 100 Pa of O2 can make it up; RPBE's is often many powers of ten above the others', and can give false etching), and the face keeps its structure. In a cycle, residues stay on top and block the face, and a solid that their chemical potentials favour is only noted. The precursor was also run by itself, on the steps that all its cycles on this face share, and once more with its metal's carbides, nitrides, oxides and phosphides free to grow and one atomic layer of the film within reach. Any carbon of its own can also become graphite, with no barrier, in a third such run, and in no other. In those three its own O, and its N except on a nitride, are crowded as its other fragments are. No other solid has a surface of its own, so the model can miss the growth of an oxide that ends a real window. The cycles ended sooner only where they repeated exactly, or were very slow to integrate. Any others are marked as still changing if their deposit varied by over 5% plus 0.005 atoms a nm² in the last 30, unless they swing. A swing's mean can depend on the time steps. Bare foreign adatoms that are under 1e-20 a site name no solid, unless the face also holds islands of them, or bare carbon chains.", "crowding": "A fragment's binding weakens as in DFT's layers of it, or of one with the same two or more atoms other than H, and steeply beyond the densest, which a small cell can make too sharp for a large ligand. Any other, and NH3, is raised by the layer's spreading pressure times its van der Waals footprint, and if it's volatile by at most its binding. Any attraction in DFT's layers is left out, unless single atoms gather into islands. A gas with a calculated vapour pressure counts as volatile above 1e-4 Pa, a sharp switch that can itself start or stop the growth. Only this cycle's own layers lend their curves, so another cycle on this face may crowd the same fragment differently. A molecule that may lie on top of the layer takes almost no room, so one that evaporates slowly can pile up past a layer. A metal complex's saddle is raised as its reactants are, and any other by the mean of its two sides. There are no hydrogen bonds between unlike species, so NH3 and H2O are hindered too much. In 5678 of our rev-vdW-DF2 calculations of a fragment or a saddle in a layer of another, made after this rule was chosen, the mean rise was 0.52 eV, and 0.80 eV by this rule, whose mean error was 0.50 eV (77% of the rises' mean size). 40% of those layers were of O, CO, Cl or F, and 75% on pure metals. A full layer can jam, since a step's products need their whole size in it, which can give a false lack of growth. Growth can be very sensitive to those sizes: making one residue 7% smaller cut one cycle's a hundredfold, and giving fragments that differ only in H their own sizes, in place of one, moved some onsets by over 200 K, in several functionals alike. The model also assumes that H crowds only H, that bare metal atoms crowd only each other, that a co-reactant's own O, N, halogen, Si, B, Al or Zn species crowd only each other (but for O beside a halide or oxide precursor), and that all the rest crowd each other. In DFT's layers those groups do crowd each other. The assumption stands in for a real layer's defects and for reactions on top of it, so the groups' amounts can add up to more than a real face holds. One further run has a single group. Where a layer was calculated in two cells, and its lone fragment binds more strongly in the wider one than in the narrower, that gain is left out, as is any smaller repulsion."}, "checks_against_measurements": ["This model missed our pass mark against published processes (70% of each outcome right, and temperatures within 50 K, better than guessing their median and 75% in order). So did an earlier version, whose cases guided its changes. It ran at its own doses, on flat faces, and is fitted to no case, but wasn't built blind to any. Growth counted, self-limited or not, at any temperature that the paper tried, unless one foreign solid stayed favoured. The figures are rev-vdW-DF2's. Its new cases are too few for a pass. Of 6 processes that grew the metal, it grew it in 3, but all of those are just old cases with one more dose. In 6 that grew an oxide or a nitride, it grew no metal, but nothing else either. For 7 precursors, its temperatures of decomposition were a mean 219 K from the published ones (42% of the absolute temperature; +162 K with its sign), or 120 K (23%; +40 K) if their carbon can become graphite, against 85 K for guessing their median. Many of the published ones are only upper bounds, and one is disputed. On the old cases, which are no test of the changes, it grew the metal in 19 of the 24 that did (RPBE in 4, and rev-vdW-DF2 in 2 if every adsorbate crowds every other), and wrongly in 3 of the 11 that didn't. It was off by 78 K (16%; +58 K) in 18 lowest reported temperatures of growth, against 47 K for guessing, and by 267 K (50%; +255 K) in 8 of decomposition, or 126 K (24%; +37 K) with graphite, against 86 K. Temperatures outside 50 to 650 °C count as those ends, and without graphite 9 of the 15 precursors didn't decompose below 650 °C. Most of the processes that grew the metal burn the ligands of Ru, Rh or Ir, and none confirms the model's growth from a chloride, or of a silicide or an aluminide.", "The model also missed our pass mark on published processes for Co, Cu, Ni, Pt, W and four nitrides, with no silicide or aluminide among them. They were listed beforehand, but the model was then changed after runs on closely related cycles, and a few weren't calculated. In rev-vdW-DF2 it grew the metal in 13 of 15 that did (7 if every adsorbate crowds every other, and 4 in RPBE), though two of those were only a Cu precursor's own decomposition. The count stayed at 13 until more of nitrogen's steps were added, which made it 14, but that came after these results had been seen, so the gain is no test. It grew the metal in just 2 of 12 more that had been set aside as poorer tests. It grew a conducting nitride in 2 of 10 that did, and only from 450 °C. Of 28 that gave an oxide, another nitride or nothing, it wrongly grew the conductor in 11 (4 with that crowding), and nothing in 14. With O₂ or O₃ as the only co-reactant, all 12 processes of Co, Cu, Ni and W really gave oxides, but it gave the metal in 7. It was off by a mean 122 K (23% of the absolute temperature; +89 K with its sign) in 11 lowest reported temperatures of growth, most of all on the nitrides, against 79 K for guessing their median. In 11 temperatures of decomposition, many only bounds and none on Cu or Ni, it was off by 264 K (51%; +264 K), or 135 K (26%; +84 K) with graphite, against 66 K. Those figures count as 650 °C the 2 that didn't grow below that, and the 7 that didn't decompose (1 with graphite).", "Against the tabulated enthalpies of 26 whole reactions of 12 precursors (halides, carbonyls and RuO₄), for each molecule of precursor, the mean absolute error was 1.57 eV (47% of the mean size) in rev-vdW-DF2, 1.59 (47%) in r²SCAN+rVV10, 1.94 (57%) in optB88-vdW and 1.76 (52%) in RPBE. Every one was too far uphill in every method, so the methods' spread doesn't show this error. VASP repeated three of them in all but RPBE, and was a further 0.05 to 0.36 eV uphill (2% to 13% of the error). In rev-vdW-DF2, 93 differences between them of over 0.3 eV (5.1 on average) were 15% off, and 95% had the right sign. So rev-vdW-DF2 missed our pass mark (0.5 eV and 15%). For 3 that burn two precursors' ligands, the mean absolute error was 5.53 eV (8.9% of the mean size) in rev-vdW-DF2, 4.46 (7.1%) in r²SCAN+rVV10, 5.67 (9.1%) in optB88-vdW and 4.88 (7.8%) in RPBE. So rev-vdW-DF2 missed our pass mark (the same).", "Against 15 barriers of small molecules on Ru, Rh, Ir and NiAl, derived from measurements (three are those of functionals that match molecular beams, one of them RPBE), the mean absolute error was 0.41 eV (46% of the mean size) in rev-vdW-DF2, 0.50 (55%) in r²SCAN+rVV10, 0.35 (39%) in optB88-vdW and 0.16 (18%) in RPBE. On average rev-vdW-DF2 put the 7 from the gas 0.56 eV (77%) too low, the 5 splittings on the surface 0.29 eV (31%) too low and the 3 recombinations 0.28 eV (22%) too high. In rev-vdW-DF2, 29 differences between them of over 0.2 eV (0.87 on average) were 58% off, and 86% had the right sign. So rev-vdW-DF2 missed our pass mark (0.2 eV and 25%, with differences under 50% off and 85% right in sign). RPBE met it. Trends between faces are barely tested. No measured case had a halogen, a precursor or a large ligand, or was on Mo or a silicide.", "Against 9 binding energies of H, O and small molecules on Ru, Rh and Ir, derived from measurements, the mean absolute error was 0.33 eV (29% of the mean size) in rev-vdW-DF2, 0.49 (43%) in r²SCAN+rVV10, 0.33 (29%) in optB88-vdW and 0.29 (25%) in RPBE. In rev-vdW-DF2, all of them were too strong. RPBE's error is mostly that of NH₃ and two alkanes, which it binds too weakly or not at all. In rev-vdW-DF2, 7 differences between them of over 0.2 eV (0.61 on average) were 25% off, and 100% had the right sign. So rev-vdW-DF2 missed our pass mark (0.2 eV and 25%, with differences under 50% off and 85% right in sign). Trends between faces are barely tested. No measured case had a halogen, a precursor or a large ligand, or was on Mo or a compound."], "this_network": {"fragments": 80, "steps": {"with a saddle": 114, "with no saddle on their lowest proposed path": 4, "with an estimated top": 2}, "layers": 15}, "how_steps_are_given": "Each functional's list is the reaction energy and the barrier (electronic, in eV), and log10 of the rate constant per second at 200, 300 and 400 °C. All are for the bare face, and count from reactants that lie apart, so crowding changes them. A rate is the constant times each reactant's coverage, and a landing's is for one site at its dose's pressure. The bonds and the prefactor are rev-vdW-DF2's, and the prefactor goes with the electronic barrier at 300 °C. The lists of fastest steps rank only scissions, chosen transfers and desorption, and not additions or most other reverse steps, which may be faster.", "cycle": {"simulation": "rev-vdW-DF2's at 400 °C", "outcome": "no growth of W, with solid C favoured", "route": "A closed route for one unit of film, which doesn't run at any useful rate. It's pieced together from the commonest steps in any of that simulation's cycles, with a preference for taking up a co-reactant and for ordinary by-products.", "net": {"reaction": "W((CH3)3CN)2(N(CH3)2)2(g) + 2 Zn(C2H5)2(g) → W(s) + 2 Zn(g) + 2 CH3C(CH2)CH3(g) + 4 C2H4(g) + 4 HCN(g) + 7 H2(g)", "electronic energy, and free energy at 200, 300 and 400 °C with each gas at 1 bar, in eV": {"rev-vdW-DF2": [13.46, 0.97, -1.21, -3.39], "r²SCAN+rVV10": [15.51, 3.02, 0.85, -1.34], "optB88-vdW": [13.2, 0.71, -1.47, -3.65], "RPBE": [11.17, -1.33, -3.5, -5.68]}, "agreement": "The functionals disagree on the sign at 300 °C, where they differ by up to 4.35 eV, or 248% of its mean size.", "by_other_methods": {"about": "Enthalpy at 298 K, partly from measurement. The gases and the solid's free atoms are in each method, in Gaussians, with rev-vdW-DF2's vibrations. The atoms condense by their elements' measured enthalpies of sublimation (CRC Handbook, 2000), and a compound forms from its elements in rev-vdW-DF2. It has no spin–orbit coupling, whose lowering of a heavy atom would put deposition further downhill. No rate or simulation uses it. Against the tabulated enthalpies of 12 reductions of gaseous halides and oxides by H₂, the mean absolute error was 0.46 eV (20% of the mean size) in ωB97M-V, 0.55 (23%) in ωB97M(2) and 0.35 (15%) in CCSD(T). So ωB97M-V missed our pass mark (0.5 eV and 15%). On the 26 reactions by which the slabs' methods were checked, the mean absolute error was 0.72 eV (21% of the mean size) in ωB97M-V, 0.85 (25%) in ωB97M(2) and 0.32 (9.4%) in CCSD(T). On the 3 that burn ligands, the mean absolute error was 1.68 eV (2.7% of the mean size) in ωB97M-V, 1.68 (2.7%) in ωB97M(2) and 0.32 (2.1%) in CCSD(T) (on the 1 that gave a value). No scored case had Rh or Ir.", "enthalpy_at_25_°C_eV": {"ωB97M-V": 11.0, "ωB97M(2)": 11.96}}}, "doses": [{"dose": "W((CH3)3CN)2(N(CH3)2)2", "sum": "W((CH3)3CN)2(N(CH3)2)2(g) → W(s) + 2 CH3C(CH2)CH3(g) + 7 H2(g) + 2 C2* + 4 N*", "steps": [{"step": "W((CH3)3CN)2(N(CH3)2)2(g) → W((CH3)3CN)2(N(CH3)2)2*", "rev-vdW-DF2": [-4.58, 0.0, 3.6, 3.6, 3.5], "r²SCAN+rVV10": [-5.2, 0.0, 3.6, 3.6, 3.5], "optB88-vdW": [-4.61, 0.0, 3.6, 3.6, 3.5], "RPBE": [-0.61, 0.0, -0.2, -1.4, -2.1]}, {"step": "W((CH3)3CN)2(N(CH3)2)2* → W((CH3)3CN)2(N(CH3)2)* + N(CH3)2*", "rev-vdW-DF2": [-0.97, 0.19, 12.0, 12.3, 12.5], "r²SCAN+rVV10": [-1.11, 0.18, 12.1, 12.4, 12.6], "optB88-vdW": [-0.86, 0.2, 11.9, 12.2, 12.5], "RPBE": [-1.41, 0.0, 13.0, 13.1, 13.1], "bonds_at_the_saddle": "W–N 3.57 Å", "log10_prefactor": 14.0}, {"step": "W((CH3)3CN)2(N(CH3)2)* → W((CH3)3CN)2* + N(CH3)2*", "rev-vdW-DF2": [-0.44, 0.96, 2.8, 4.5, 5.7], "r²SCAN+rVV10": [-0.4, 1.01, 2.3, 4.1, 5.3], "optB88-vdW": [-0.46, 1.0, 2.4, 4.1, 5.4], "RPBE": [-0.55, 1.39, -1.8, 0.7, 2.5], "bonds_at_the_saddle": "W–N 2.59 Å", "log10_prefactor": 12.9}, {"step": "W((CH3)3CN)2* → W(CH3C(CH2)(CH3)N)((CH3)3CN)* + H*", "rev-vdW-DF2": [-0.76, 0.68, 6.2, 7.1, 7.8], "r²SCAN+rVV10": [-1.08, 0.5, 8.2, 8.8, 9.2], "optB88-vdW": [-0.46, 0.98, 3.1, 4.5, 5.6], "RPBE": [0.06, 1.5, -2.4, 0.0, 1.7], "bonds_at_the_saddle": "C–H 1.41 Å", "log10_prefactor": 13.2}, {"step": "W(CH3C(CH2)(CH3)N)((CH3)3CN)* → W((CH3)3CN)* + CH3C(CH2)(CH3)N*", "rev-vdW-DF2": [-0.15, 0.86, 5.2, 6.9, 8.0], "r²SCAN+rVV10": [-0.23, 1.01, 3.6, 5.5, 6.9], "optB88-vdW": [-0.17, 0.74, 6.5, 7.9, 8.9], "RPBE": [-0.37, 0.4, 10.2, 10.9, 11.5], "bonds_at_the_saddle": "W–C 3.19 Å", "log10_prefactor": 14.5}, {"step": "W((CH3)3CN)* → W(CH3C(CH2)(CH3)N)* + H*", "rev-vdW-DF2": [-0.2, 0.68, 6.5, 7.6, 8.3], "r²SCAN+rVV10": [-0.3, 0.7, 6.3, 7.4, 8.2], "optB88-vdW": [-0.15, 0.75, 5.8, 7.0, 7.8], "RPBE": [-0.17, 0.72, 6.1, 7.2, 8.0], "bonds_at_the_saddle": "C–H 1.49 Å", "log10_prefactor": 13.5}, {"step": "W(CH3C(CH2)(CH3)N)* → W* + CH3C(CH2)(CH3)N*", "rev-vdW-DF2": [-0.29, 0.15, 11.0, 11.3, 11.5], "r²SCAN+rVV10": [-0.36, 0.14, 11.1, 11.4, 11.6], "optB88-vdW": [-0.22, 0.16, 10.8, 11.1, 11.4], "RPBE": [-0.25, 0.21, 10.4, 10.8, 11.0], "bonds_at_the_saddle": "W–C 2.58 Å", "log10_prefactor": 12.6}, {"step": "CH3C(CH2)(CH3)N* → CH3C(CH2)CH3* + N*", "times": "2", "rev-vdW-DF2": [-0.45, 0.71, 6.4, 7.6, 8.5], "r²SCAN+rVV10": [-0.59, 0.73, 6.2, 7.4, 8.3], "optB88-vdW": [-0.42, 0.72, 6.3, 7.5, 8.4], "RPBE": [-0.45, 0.74, 6.0, 7.3, 8.2], "bonds_at_the_saddle": "C–N 1.98 Å", "log10_prefactor": 13.9}, {"step": "CH3C(CH2)CH3* → CH3C(CH2)CH3(g)", "times": "2", "rev-vdW-DF2": [1.7, 1.7, -0.6, 2.6, 4.9], "r²SCAN+rVV10": [2.02, 2.02, -3.9, -0.1, 2.5], "optB88-vdW": [1.58, 1.58, 0.7, 3.7, 5.8], "RPBE": [0.5, 0.5, 12.2, 13.1, 13.1], "log10_prefactor": 17.6}, {"step": "N(CH3)2* → CH3NCH2* + H*", "times": "2", "rev-vdW-DF2": [-0.93, 0.49, 8.7, 9.4, 9.9], "r²SCAN+rVV10": [-1.16, 0.49, 8.6, 9.3, 9.8], "optB88-vdW": [-0.8, 0.57, 7.8, 8.7, 9.3], "RPBE": [-0.86, 0.54, 8.1, 8.9, 9.5], "bonds_at_the_saddle": "C–H 1.47 Å", "log10_prefactor": 13.7}, {"step": "CH3NCH2* → CH3NCH* + H*", "times": "2", "rev-vdW-DF2": [-0.7, 0.27, 11.2, 11.6, 11.9], "r²SCAN+rVV10": [-0.89, 0.28, 11.1, 11.5, 11.8], "optB88-vdW": [-0.64, 0.3, 11.0, 11.4, 11.7], "RPBE": [-0.67, 0.29, 11.0, 11.4, 11.7], "bonds_at_the_saddle": "C–H 1.63 Å", "log10_prefactor": 14.0}, {"step": "CH3NCH* → CH3N* + CH*", "times": "2", "rev-vdW-DF2": [-1.26, 0.59, 7.2, 8.2, 8.9], "r²SCAN+rVV10": [-1.36, 0.69, 6.2, 7.4, 8.2], "optB88-vdW": [-1.29, 0.53, 7.8, 8.7, 9.4], "RPBE": [-1.3, 0.57, 7.4, 8.4, 9.1], "bonds_at_the_saddle": "C–N 2.00 Å", "log10_prefactor": 13.4}, {"step": "CH3N* → CH2N* + H*", "times": "2", "rev-vdW-DF2": [-0.19, 0.52, 8.1, 8.8, 9.3], "r²SCAN+rVV10": [-0.3, 0.49, 8.4, 9.1, 9.6], "optB88-vdW": [-0.13, 0.6, 7.2, 8.1, 8.7], "RPBE": [-0.11, 0.62, 7.0, 7.9, 8.6], "bonds_at_the_saddle": "C–H 1.56 Å", "log10_prefactor": 13.4}, {"step": "CH2N* → HCN* + H*", "times": "2", "rev-vdW-DF2": [-0.84, 0.38, 10.5, 10.9, 11.3], "r²SCAN+rVV10": [-1.12, 0.27, 11.6, 11.9, 12.1], "optB88-vdW": [-0.72, 0.49, 9.3, 10.0, 10.5], "RPBE": [-0.79, 0.45, 9.7, 10.3, 10.7], "bonds_at_the_saddle": "C–H 1.45 Å", "log10_prefactor": 14.3}, {"step": "HCN* → CN* + H*", "times": "2", "rev-vdW-DF2": [-0.06, 1.19, 2.1, 4.1, 5.5], "r²SCAN+rVV10": [-0.16, 1.24, 1.5, 3.6, 5.1], "optB88-vdW": [-0.03, 1.22, 1.8, 3.8, 5.3], "RPBE": [-0.04, 1.24, 1.5, 3.6, 5.1], "bonds_at_the_saddle": "C–H 1.61 Å", "log10_prefactor": 14.5}, {"step": "CN* → C* + N*", "times": "2", "rev-vdW-DF2": [-0.63, 1.5, -2.3, 0.4, 2.3], "r²SCAN+rVV10": [-0.75, 1.57, -3.1, -0.3, 1.8], "optB88-vdW": [-0.63, 1.48, -2.1, 0.6, 2.5], "RPBE": [-0.54, 1.49, -2.2, 0.5, 2.4], "bonds_at_the_saddle": "C–N 1.85 Å", "log10_prefactor": 13.6}, {"step": "CH* → C* + H*", "times": "2", "rev-vdW-DF2": [0.11, 1.28, 0.6, 2.8, 4.4], "r²SCAN+rVV10": [0.01, 1.27, 0.7, 2.9, 4.4], "optB88-vdW": [0.17, 1.33, 0.1, 2.3, 4.0], "RPBE": [0.25, 1.32, 0.2, 2.5, 4.1], "bonds_at_the_saddle": "C–H 1.58 Å", "log10_prefactor": 14.1}, {"step": "2 C* → C2*", "times": "2", "rev-vdW-DF2": [-0.17, 1.71, -4.8, -1.7, 0.5], "r²SCAN+rVV10": [-0.07, 1.87, -6.5, -3.1, -0.7], "optB88-vdW": [-0.24, 1.65, -4.1, -1.1, 1.0], "RPBE": [-0.37, 1.5, -2.5, 0.2, 2.2], "bonds_at_the_saddle": "C–C 2.04 Å", "log10_prefactor": 13.4}, {"step": "2 H* → H2*", "times": "7", "rev-vdW-DF2": [1.03, 1.07, 2.5, 4.6, 6.0], "r²SCAN+rVV10": [1.21, 1.23, 0.6, 3.0, 4.8], "optB88-vdW": [1.0, 1.05, 2.8, 4.7, 6.1], "RPBE": [1.01, 1.06, 2.7, 4.7, 6.1], "bonds_at_the_saddle": "H–H 1.05 Å", "log10_prefactor": 14.0}, {"step": "H2* → H2(g)", "times": "7", "rev-vdW-DF2": [0.43, 0.43, 10.3, 11.0, 11.5], "r²SCAN+rVV10": [0.58, 0.58, 8.8, 9.7, 10.4], "optB88-vdW": [0.37, 0.37, 11.0, 11.5, 11.9], "RPBE": [0.25, 0.25, 12.2, 12.6, 12.8], "log10_prefactor": 14.8}, {"step": "W* → W(s)", "reaction_energy_eV": {"rev-vdW-DF2": -1.3, "r²SCAN+rVV10": -1.36, "optB88-vdW": -1.22, "RPBE": -1.2}}]}, {"dose": "Zn(C2H5)2", "sum": "2 Zn(C2H5)2(g) + 2 C2* + 4 N* → 2 Zn(g) + 4 C2H4(g) + 4 HCN(g)", "steps": [{"step": "Zn(C2H5)2(g) → Zn(C2H5)2*", "times": "2", "rev-vdW-DF2": [-1.81, 0.0, 4.9, 4.8, 4.8], "r²SCAN+rVV10": [-2.24, 0.0, 4.9, 4.8, 4.8], "optB88-vdW": [-1.8, 0.0, 4.9, 4.8, 4.8], "RPBE": [-0.56, 0.0, 4.9, 4.8, 4.8]}, {"step": "Zn(C2H5)2* → Zn(C2H5)* + C2H5*, with no saddle by assumption", "times": "2", "note": "Many starts of Zn(C2H5)2* fell apart as they relaxed on the learned potential PET-MAD, so the simulation lets it split and rejoin with no saddle, beside any path that has one. DFT didn't test that.", "reaction_energy_eV": {"rev-vdW-DF2": -0.83, "r²SCAN+rVV10": -0.89, "optB88-vdW": -0.72, "RPBE": -0.86}}, {"step": "Zn(C2H5)* → Zn* + C2H5*", "times": "2", "rev-vdW-DF2": [-0.72, 0.22, 9.6, 10.0, 10.2], "r²SCAN+rVV10": [-0.85, 0.13, 10.6, 10.8, 10.9], "optB88-vdW": [-0.55, 0.28, 9.0, 9.4, 9.7], "RPBE": [-0.17, 0.64, 5.2, 6.3, 7.1], "bonds_at_the_saddle": "Zn–C 2.23 Å", "log10_prefactor": 11.9}, {"step": "C2H5* → C2H4* + H*", "times": "4", "rev-vdW-DF2": [-0.65, 0.26, 11.2, 11.5, 11.7], "r²SCAN+rVV10": [-0.79, 0.26, 11.2, 11.5, 11.7], "optB88-vdW": [-0.59, 0.31, 10.7, 11.1, 11.4], "RPBE": [-0.55, 0.31, 10.7, 11.1, 11.4], "bonds_at_the_saddle": "C–H 1.52 Å", "log10_prefactor": 13.8}, {"step": "C2H4* → C2H4(g)", "times": "4", "rev-vdW-DF2": [1.88, 1.88, -3.1, 0.4, 2.8], "r²SCAN+rVV10": [2.23, 2.23, -6.9, -2.7, 0.2], "optB88-vdW": [1.7, 1.7, -1.3, 1.9, 4.1], "RPBE": [1.05, 1.05, 5.6, 7.6, 9.0], "log10_prefactor": 16.9}, {"step": "C2* → 2 C*", "times": "2", "rev-vdW-DF2": [0.17, 1.89, -6.3, -2.8, -0.4], "r²SCAN+rVV10": [0.07, 1.94, -6.9, -3.3, -0.8], "optB88-vdW": [0.24, 1.89, -6.3, -2.8, -0.4], "RPBE": [0.37, 1.86, -6.0, -2.6, -0.2], "bonds_at_the_saddle": "C–C 2.04 Å", "log10_prefactor": 13.8}, {"step": "C* + H* → CH*", "times": "4", "rev-vdW-DF2": [-0.11, 1.17, 1.2, 3.3, 4.8], "r²SCAN+rVV10": [-0.01, 1.26, 0.3, 2.6, 4.2], "optB88-vdW": [-0.17, 1.16, 1.3, 3.4, 4.9], "RPBE": [-0.25, 1.06, 2.4, 4.3, 5.7], "bonds_at_the_saddle": "C–H 1.58 Å", "log10_prefactor": 13.6}, {"step": "CH* + N* → HCN*", "times": "4", "rev-vdW-DF2": [0.8, 1.77, -6.0, -2.7, -0.4], "r²SCAN+rVV10": [0.92, 1.96, -8.1, -4.4, -1.9], "optB88-vdW": [0.84, 1.75, -5.8, -2.6, -0.3], "RPBE": [0.83, 1.8, -6.4, -3.0, -0.7], "bonds_at_the_saddle": "C–N 2.00 Å", "log10_prefactor": 12.8}, {"step": "HCN* → HCN(g)", "times": "4", "rev-vdW-DF2": [3.62, 3.62, -20.9, -14.3, -9.6], "r²SCAN+rVV10": [4.06, 4.06, -25.6, -18.1, -12.9], "optB88-vdW": [3.44, 3.44, -19.0, -12.7, -8.3], "RPBE": [2.87, 2.87, -12.9, -7.7, -4.0], "log10_prefactor": 17.5}, {"step": "Zn* → Zn(g)", "times": "2", "rev-vdW-DF2": [1.5, 1.5, -1.8, 0.9, 2.8], "r²SCAN+rVV10": [1.99, 1.99, -7.0, -3.4, -0.9], "optB88-vdW": [1.45, 1.45, -1.2, 1.4, 3.2], "RPBE": [1.15, 1.15, 2.0, 4.0, 5.5], "log10_prefactor": 14.1}]}]}, "competing_reactions": {"fastest_steps_of_each_reactant_and_ligand": {"W((CH3)3CN)2(N(CH3)2)2*": [{"step": "W((CH3)3CN)2(N(CH3)2)2* → W((CH3)3CN)2(N(CH3)2)* + N(CH3)2*", "values": "as above"}, {"step": "W((CH3)3CN)2(N(CH3)2)2* → W(CH3C(CH2)(CH3)N)((CH3)3CN)(N(CH3)2)2* + H*", "rev-vdW-DF2": [-0.68, 0.55, 8.5, 9.3, 9.8], "r²SCAN+rVV10": [-0.81, 0.58, 8.1, 9.0, 9.6], "optB88-vdW": [-0.56, 0.64, 7.5, 8.5, 9.2], "RPBE": [-0.55, 0.68, 7.1, 8.2, 8.9], "bonds_at_the_saddle": "C–H 1.51 Å", "log10_prefactor": 14.1}, {"step": "W((CH3)3CN)2(N(CH3)2)2* → W((CH3)3CN)2(CH3NCH2)(N(CH3)2)* + H*", "rev-vdW-DF2": [-1.07, 0.54, 8.3, 9.1, 9.7], "r²SCAN+rVV10": [-1.29, 0.51, 8.5, 9.3, 9.8], "optB88-vdW": [-0.92, 0.7, 6.6, 7.7, 8.5], "RPBE": [-1.03, 0.88, 4.7, 6.1, 7.1], "bonds_at_the_saddle": "C–H 1.54 Å", "log10_prefactor": 13.8}, {"step": "W((CH3)3CN)2(N(CH3)2)2* → W((CH3)3CN)2(N(CH3)2)2(g)", "rev-vdW-DF2": [4.58, 4.58, -25.4, -16.9, -10.9], "r²SCAN+rVV10": [5.2, 5.2, -32.0, -22.3, -15.5], "optB88-vdW": [4.61, 4.61, -25.8, -17.2, -11.1], "RPBE": [0.61, 0.61, 13.0, 13.1, 13.1], "log10_prefactor": 23.4}], "Zn(C2H5)2*": [{"step": "Zn(C2H5)2* → Zn(C2H5)* + C2H5*", "rev-vdW-DF2": [-0.83, 0.02, 12.4, 12.4, 12.5], "r²SCAN+rVV10": [-0.89, 0.07, 11.8, 11.9, 12.0], "optB88-vdW": [-0.72, 0.0, 12.6, 12.6, 12.6], "RPBE": [-0.86, 0.0, 12.8, 12.7, 12.7], "bonds_at_the_saddle": "Zn–C 2.71 Å", "log10_prefactor": 12.6}, {"step": "Zn(C2H5)2* → Zn(C2H5)2(g)", "rev-vdW-DF2": [1.81, 1.81, -1.8, 1.5, 3.7], "r²SCAN+rVV10": [2.24, 2.24, -6.3, -2.3, 0.6], "optB88-vdW": [1.8, 1.8, -1.7, 1.5, 3.8], "RPBE": [0.56, 0.56, 11.5, 12.4, 13.1], "log10_prefactor": 17.4}], "(CH3)3CN*": [{"step": "(CH3)3CN* → CH3C(CH2)(CH3)N* + H*", "rev-vdW-DF2": [-0.32, 0.85, 5.2, 6.5, 7.4], "r²SCAN+rVV10": [-0.48, 0.87, 5.0, 6.4, 7.3], "optB88-vdW": [-0.18, 0.95, 4.1, 5.6, 6.7], "RPBE": [-0.12, 0.98, 3.8, 5.3, 6.4], "bonds_at_the_saddle": "C–H 1.56 Å", "log10_prefactor": 14.0}], "N(CH3)2*": [{"step": "N(CH3)2* → CH3NCH2* + H*", "values": "as above"}], "C2H5*": [{"step": "C2H5* → C2H4* + H*", "values": "as above"}, {"step": "C2H5* → CH3CH* + H*", "rev-vdW-DF2": [-0.49, 0.44, 9.7, 10.3, 10.7], "r²SCAN+rVV10": [-0.58, 0.46, 9.5, 10.2, 10.6], "optB88-vdW": [-0.45, 0.48, 9.2, 9.9, 10.4], "RPBE": [-0.44, 0.5, 9.1, 9.8, 10.3], "bonds_at_the_saddle": "C–H 1.64 Å", "log10_prefactor": 14.2}, {"step": "C2H5* → CH2* + CH3*", "rev-vdW-DF2": [-0.6, 1.15, 2.4, 4.4, 5.9], "r²SCAN+rVV10": [-0.73, 1.25, 1.3, 3.5, 5.1], "optB88-vdW": [-0.55, 1.13, 2.6, 4.6, 6.1], "RPBE": [-0.5, 1.17, 2.2, 4.3, 5.8], "bonds_at_the_saddle": "C–C 2.11 Å", "log10_prefactor": 14.6}]}, "the_precursor_alone": {"about": "One dose and purge of the precursor on the clean face at 400 °C, in rev-vdW-DF2's simulation.", "gases_given_off_less_taken_up_per_nm2": {"H2(g)": 11, "W((CH3)3CN)2(N(CH3)2)2(g)": -0.76, "N2(g)": 0.04, "CH3C(CH2)CH3(g)": 0.0084}, "left_on_each_nm2": {"C2*": 4.5, "N*": 2.9, "C*": 0.061}, "one_of_its_routes": "W((CH3)3CN)2(N(CH3)2)2(g) → W(s) + 15 H2(g) + 6 C2* + 4 N*", "steps": [{"step": "W((CH3)3CN)2(N(CH3)2)2(g) → W((CH3)3CN)2(N(CH3)2)2*", "values": "as above"}, {"step": "W((CH3)3CN)2(N(CH3)2)2* → W((CH3)3CN)2(N(CH3)2)* + N(CH3)2*", "values": "as above"}, {"step": "W((CH3)3CN)2(N(CH3)2)* → W((CH3)3CN)2* + N(CH3)2*", "values": "as above"}, {"step": "W((CH3)3CN)2* → W(CH3C(CH2)(CH3)N)((CH3)3CN)* + H*", "values": "as above"}, {"step": "W(CH3C(CH2)(CH3)N)((CH3)3CN)* → W((CH3)3CN)* + CH3C(CH2)(CH3)N*", "values": "as above"}, {"step": "W((CH3)3CN)* → W(CH3C(CH2)(CH3)N)* + H*", "values": "as above"}, {"step": "W(CH3C(CH2)(CH3)N)* → W* + CH3C(CH2)(CH3)N*", "values": "as above"}, {"step": "CH3C(CH2)(CH3)N* → CH3C(CH3)N* + CH2*", "times": "2", "rev-vdW-DF2": [-0.38, 0.55, 8.2, 9.2, 9.8], "r²SCAN+rVV10": [-0.45, 0.53, 8.4, 9.3, 9.9], "optB88-vdW": [-0.34, 0.59, 7.8, 8.8, 9.5], "RPBE": [-0.37, 0.59, 7.7, 8.7, 9.5], "bonds_at_the_saddle": "C–C 2.09 Å", "log10_prefactor": 14.0}, {"step": "CH3C(CH3)N* → CH3C(CH2)N* + H*", "times": "2", "rev-vdW-DF2": [-0.7, 0.57, 8.0, 8.9, 9.5], "r²SCAN+rVV10": [-0.9, 0.59, 7.8, 8.7, 9.3], "optB88-vdW": [-0.58, 0.65, 7.2, 8.2, 8.9], "RPBE": [-0.59, 0.64, 7.3, 8.3, 9.0], "bonds_at_the_saddle": "C–H 1.54 Å", "log10_prefactor": 13.9}, {"step": "CH3C(CH2)N* → CH3C(CH)N* + H*", "times": "2", "rev-vdW-DF2": [-0.54, 0.35, 10.4, 10.9, 11.2], "r²SCAN+rVV10": [-0.64, 0.35, 10.4, 10.9, 11.3], "optB88-vdW": [-0.54, 0.39, 10.0, 10.6, 11.0], "RPBE": [-0.55, 0.37, 10.2, 10.7, 11.1], "bonds_at_the_saddle": "C–H 1.53 Å", "log10_prefactor": 14.0}, {"step": "CH3C(CH)N* → CH3CN* + CH*", "times": "2", "rev-vdW-DF2": [-0.93, 0.64, 7.1, 8.2, 8.9], "r²SCAN+rVV10": [-1.23, 0.55, 8.1, 9.0, 9.6], "optB88-vdW": [-0.84, 0.73, 6.1, 7.3, 8.2], "RPBE": [-0.96, 0.71, 6.3, 7.6, 8.4], "bonds_at_the_saddle": "C–C 1.91 Å", "log10_prefactor": 13.8}, {"step": "N(CH3)2* → CH3NCH2* + H*", "times": "2", "values": "as above"}, {"step": "CH3NCH2* → CH3NCH* + H*", "times": "2", "values": "as above"}, {"step": "CH3NCH* → CH3N* + CH*", "times": "2", "values": "as above"}, {"step": "CH3CN* → CH2CN* + H*", "times": "2", "rev-vdW-DF2": [0.31, 0.92, 4.6, 6.1, 7.1], "r²SCAN+rVV10": [0.25, 0.96, 4.1, 5.7, 6.8], "optB88-vdW": [0.38, 1.0, 3.7, 5.4, 6.5], "RPBE": [0.41, 1.05, 3.2, 4.9, 6.1], "bonds_at_the_saddle": "C–H 1.59 Å", "log10_prefactor": 14.1}, {"step": "CH2CN* → CHCN* + H*", "times": "2", "rev-vdW-DF2": [-0.27, 0.78, 6.0, 7.2, 8.1], "r²SCAN+rVV10": [-0.45, 0.71, 6.8, 7.9, 8.6], "optB88-vdW": [-0.16, 0.89, 4.8, 6.2, 7.2], "RPBE": [-0.13, 0.92, 4.5, 6.0, 7.0], "bonds_at_the_saddle": "C–H 1.43 Å", "log10_prefactor": 14.1}, {"step": "CHCN* → CN* + CH*", "times": "2", "rev-vdW-DF2": [-1.27, 0.35, 9.8, 10.4, 10.8], "r²SCAN+rVV10": [-1.48, 0.36, 9.7, 10.3, 10.8], "optB88-vdW": [-1.31, 0.33, 10.0, 10.6, 11.0], "RPBE": [-1.34, 0.35, 9.8, 10.4, 10.8], "bonds_at_the_saddle": "C–C 1.94 Å", "log10_prefactor": 13.5}, {"step": "CH3N* → CH2N* + H*", "times": "2", "values": "as above"}, {"step": "CH2N* → HCN* + H*", "times": "2", "values": "as above"}, {"step": "HCN* → CH* + N*", "times": "2", "rev-vdW-DF2": [-0.8, 0.97, 3.3, 5.0, 6.3], "r²SCAN+rVV10": [-0.92, 1.04, 2.6, 4.5, 5.8], "optB88-vdW": [-0.84, 0.92, 3.9, 5.5, 6.7], "RPBE": [-0.83, 0.98, 3.2, 5.0, 6.2], "bonds_at_the_saddle": "C–N 2.00 Å", "log10_prefactor": 13.6}, {"step": "CN* → C* + N*", "times": "2", "values": "as above"}, {"step": "CH2* → CH* + H*", "times": "2", "rev-vdW-DF2": [-0.88, 0.18, 11.9, 12.1, 12.2], "r²SCAN+rVV10": [-1.08, 0.09, 12.8, 12.9, 12.9], "optB88-vdW": [-0.86, 0.22, 11.4, 11.7, 11.9], "RPBE": [-0.92, 0.15, 12.2, 12.3, 12.5], "bonds_at_the_saddle": "C–H 1.46 Å", "log10_prefactor": 13.7}, {"step": "CH* → C* + H*", "times": "10", "values": "as above"}, {"step": "2 C* → C2*", "times": "6", "values": "as above"}, {"step": "2 H* → H2*", "times": "15", "values": "as above"}, {"step": "H2* → H2(g)", "times": "15", "values": "as above"}, {"step": "W* → W(s)", "values": "as above"}]}, "by_thermodynamics": {"about": "Each reactant's most favourable overall reaction by itself or with the film, whatever its rate, among the calculated solids and this network's gases, by rev-vdW-DF2's free energy at 300 °C.", "W((CH3)3CN)2(N(CH3)2)2": {"reaction": "19 W(s) + W((CH3)3CN)2(N(CH3)2)2(g) → 4 W2N(s) + 12 WC(s) + 15 H2(g)", "electronic energy, and free energy at 200, 300 and 400 °C with each gas at 1 bar, in eV": {"rev-vdW-DF2": [-3.32, -14.01, -15.5, -17.01], "r²SCAN+rVV10": [-1.7, -12.39, -13.88, -15.39], "optB88-vdW": [-2.78, -13.46, -14.96, -16.47], "RPBE": [2.72, -7.97, -9.46, -10.97]}, "agreement": "The functionals agree on the sign at 300 °C, where they differ by up to 6.04 eV, or 45% of its mean size."}, "Zn(C2H5)2": {"reaction": "4 W(s) + Zn(C2H5)2(g) → 4 WC(s) + Zn(s) + 5 H2(g)", "electronic energy, and free energy at 200, 300 and 400 °C with each gas at 1 bar, in eV": {"rev-vdW-DF2": [-1.54, -4.38, -4.76, -5.14], "r²SCAN+rVV10": [-1.21, -4.05, -4.43, -4.82], "optB88-vdW": [-1.36, -4.2, -4.58, -4.96], "RPBE": [0.39, -2.46, -2.83, -3.22]}, "agreement": "The functionals agree on the sign at 300 °C, where they differ by up to 1.93 eV, or 47% of its mean size."}}, "decomposition_in_the_gas": {"method": "Single points in Gaussian bases in our DFT code, on PBE0-D3(BJ) structures, for the single steps that a search with the learned potential OrbMol-v2 found likeliest. Saddles have transition-state theory's rates, and bonds that break without one a ceiling, from rejoining at every collision. The rates are for 10 Pa of the vapour in 100 Pa of N2, and are forward ones alone, so less is lost where the products rejoin. Surfaces, chains and routes of several steps aren't counted, and can be far faster. Against 5 measured rates of silanes' and aluminium alkyls' eliminations at high pressure, the rates were off by a mean factor of 18.1 in ωB97M-V, 19.8 in PBE0-D3(BJ) and 86.0 in r²SCAN-D4. As free-energy barriers, in ωB97M-V, 8 differences between them of over 0.2 eV (0.68 on average) were 29% off, and 100% had the right sign. So ωB97M-V missed our pass mark (tenfold, with differences under 50% off and 85% right in sign). No transition metal's rate was checked, nor the slowing at low pressure. These rates aren't in the simulation.", "W((CH3)3CN)2(N(CH3)2)2": {"fastest_at_400_°C": "W((CH3)3CN)2(N(CH3)2)2 → W((CH3)3CN)2(CH3NCH2) + HN(CH3)2", "log10 of the calculated channels' forward rate per second at 200, 300 and 400 °C": {"ωB97M-V": [-10.3, -5.3, -1.9], "PBE0-D3(BJ)": [-10.3, -5.1, -1.4], "r²SCAN-D4": [-8.5, -3.5, -0.1], "ωB97M(2)": [-10.2, -5.3, -1.8]}}, "Zn(C2H5)2": {"fastest_at_400_°C": "Zn(C2H5)2 → Zn(C2H5) + C2H5", "doubts": ["The total lacks Zn(C2H5)2 → Zn(CH3CH) + C2H6, which has no rate but may be faster."], "log10 of a ceiling on the calculated channels' forward rate per second at 200, 300 and 400 °C": {"ωB97M-V": [-8.5, -4.7, -1.7], "PBE0-D3(BJ)": [-8.0, -4.0, -0.7], "r²SCAN-D4": [-6.4, -2.9, 0.0], "ωB97M(2)": [-8.7, -5.0, -2.1], "CCSD(T)": [-8.4, -4.7, -2.1]}}}}, "simulated_growth": {"about": "Simulated every 25 °C. Growth is the metal's atoms a nm² in the last cycle, and counts from 0.15. It's unlimited, as in chemical vapour deposition, if it's over 30 or if a dose of the precursor by itself still deposits over a quarter as much after 200 to 1,900 s of it, on the shared steps, which lack any traps or routes that this cycle's add. That deposit may then still be changing, by tenfold or more. What one reactant deposits otherwise is named at about that share, and etching is a net loss of the metal. Such rates assume an endless supply of gas. Self-limited growth needn't be saturated, since the cycle may clear the residues that stop a reactant by itself. A window is where growth is self-limited, the metal's share of the deposit is within 9 at.% of the film's, the precursor doesn't go on depositing with its residues, and no foreign solid is named. One is named only if it's favoured at the end of every dose (in unlimited growth, of the precursor's), among the elements and the incomplete set of compounds, nearly all binary, that were calculated. The face also has to hold over one atom a nm² of each of its foreign elements, even if only in whole ligands, so a solid may be favoured within a window too. Of several, the one that gains most for each of its atoms is named, though another may be more stable. Where the cycles swing, and no solid passes that test in all of them, one that passes it in over half of them is named. All four functionals put every checked deposition from a halide, a carbonyl or RuO4 too far uphill, by about half of its enthalpy's mean size, so a lack of growth, or etching, may be false even where they agree.", "doubt": "The precursor's carbon has no sink in the model's main runs, so any that stays shuts the face, and limits the growth by assumption. A lack of deposition by the precursor alone, or a window's upper end, is therefore no sign that it's stable. In the other limit, if its carbon can also become graphite with no barrier, which may be too easy, the precursor alone first goes on depositing at 450 °C in rev-vdW-DF2. Only bare C atoms and chains become graphite, so any other fragments can jam the face, and delay that by over 100 K. Zn leaves as fast as its vapour pressure in the model allows at 50 °C in rev-vdW-DF2; 200 to 250 °C in r²SCAN+rVV10. That rate is an upper bound, and the pressure can be several powers of ten off, so any etching, onset or end of growth there is unsure.", "rev-vdW-DF2": {"outcomes": {"50 to 650 °C": "no growth of W, with solid C favoured"}, "°C": [100, 150, 200, 250, 300, 350, 400], "W in a cycle": [0, 0, 0, 0, 0, 0, 0], "W from the precursor alone, with no sink for its carbon": [0, 0, 0, 0, 0, 0, 0], "W from the precursor alone, if its residues can form solids, and its carbon graphite, with no barrier": [0, 0, 0, 0, 0, 0, 0.022], "still_changing_in_the_last_cycle": "50 °C", "where_the_layer_swings_from_cycle_to_cycle_so_that_the_last_ones'_mean_is_given": "125 to 150 °C", "C left in broken ligands by its first dose": [12, 12, 11, 10, 10, 9.5, 9.0], "at_400_°C_where_the_cycles_give_no_growth": {"left_on_each_nm2": {"C2*": 7.0, "Zn(C2H5)*": 2.5}}}, "r²SCAN+rVV10": {"outcomes": {"50 to 75 °C": "no growth of W, with solid C favoured", "100 °C": "the cycles deposit an excess of the co-reactant's metal, with solid C favoured", "125 to 150 °C": "no growth of W, with solid C favoured", "175 to 250 °C": "the cycles deposit an excess of the co-reactant's metal, with solid C favoured", "275 to 650 °C": "no growth of W, with solid C favoured"}, "°C": [100, 150, 200, 250, 300, 350, 400], "W in a cycle": [0, 0, 0, 0, 0, 0, 0], "Zn in a cycle": [3.2, 0.72, 2.5, 8.9, 0, 0, 0], "W from the precursor alone, with no sink for its carbon": [0, 0, 0, 0, 0, 0, 0], "W from the precursor alone, if its residues can form solids, and its carbon graphite, with no barrier": [0, 0, 0, 0, 0, 0, 0], "still_changing_in_the_last_cycle": "50, 100, 200 and 250 °C", "where_the_layer_swings_from_cycle_to_cycle_so_that_the_last_ones'_mean_is_given": "150 to 175 °C", "C left in broken ligands by its first dose": [11, 12, 11, 10, 10, 9.8, 9.5], "at_400_°C_where_the_cycles_give_no_growth": {"left_on_each_nm2": {"Zn*": 14, "C2*": 7.0, "Zn(C2H5)*": 2.9}}}, "optB88-vdW": {"outcomes": {"50 to 650 °C": "no growth of W, with solid C favoured"}, "°C": [100, 150, 200, 250, 300, 350, 400], "W in a cycle": [0, 0, 0, 0, 0, 0, 0], "W from the precursor alone, with no sink for its carbon": [0, 0, 0, 0, 0, 0, 0], "W from the precursor alone, if its residues can form solids, and its carbon graphite, with no barrier": [0, 0, 0, 0, 0, 0, 0.022], "still_changing_in_the_last_cycle": "50 °C", "C left in broken ligands by its first dose": [9.0, 12, 11, 10, 9.8, 9.5, 8.8], "at_400_°C_where_the_cycles_give_no_growth": {"left_on_each_nm2": {"C2*": 7.0, "Zn(C2H5)*": 3.8}}}, "RPBE": {"outcomes": {"50 to 650 °C": "no growth of W, with solid C favoured"}, "°C": [100, 150, 200, 250, 300, 350, 400], "W in a cycle": [0, 0, 0, 0, 0, 0, 0], "W from the precursor alone, with no sink for its carbon": [0, 0, 0, 0, 0, 0, 0], "W from the precursor alone, if its residues can form solids, and its carbon graphite, with no barrier": [0, 0, 0, 0, 0, 0, 0], "C left in broken ligands by its first dose": [1.1, 0.96, 1.1, 2.8, 2.0, 1.3, 0.81], "at_400_°C_where_the_cycles_give_no_growth": {"left_on_each_nm2": {"C2*": 7.0, "Zn(C2H5)*": 0.24}}}, "rev-vdW-DF2, if every adsorbate crowds every other": {"50 to 125 °C": "no growth of W, with solid WC favoured", "150 to 250 °C": "no growth of W, with solid C favoured", "275 to 650 °C": "no growth of W, with solid WC favoured"}}, "one_simulated_cycle": {"about": "Cycle 100 of rev-vdW-DF2's simulation at 400 °C, on each nm². Only the largest amounts are given.", "doses": [{"dose": "W((CH3)3CN)2(N(CH3)2)2", "gases_given_off_less_taken_up": {}, "left_after_its_purge": {"C2*": 7.0, "Zn(C2H5)*": 2.5}}, {"dose": "Zn(C2H5)2", "gases_given_off_less_taken_up": {}, "left_after_its_purge": {"C2*": 7.0, "Zn(C2H5)*": 2.5}}]}, "simulated_window_up_to_400_°C": {"rev-vdW-DF2": "none", "r²SCAN+rVV10": "none", "optB88-vdW": "none", "RPBE": "none", "agreement": "No functional has one.", "rev-vdW-DF2, if every adsorbate crowds every other": "none"}}